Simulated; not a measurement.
{"formula": "K3AlP2", "space_group": "P-1", "property": "orbital make-up of the electronic states", "method": {"name": "r²SCAN+rVV10, with Löwdin's projections of the states", "program": "our DFT code", "known_error": "In our tests on 61 crystals, our DFT code and VASP agreed within 0.05 eV on a centre and 1 point on a share nine times in ten, but another choice of orbitals often changes a share by 10 to 60% of itself, and typically moves a centre by 0.1 eV, or by 0.3 for an early metal's d and 0.7 for a metal's p."}, "notes": ["Our DFT code projects the states on free atoms' orbitals, made orthogonal by Löwdin's method, and our own script averages over energy, so counts and shares are approximate.", "A shell's centre is the mean energy of the middle 80% of its filled states, over all its element's atoms, and its marks are the means around their 10% and 90% points. Its count includes its share of the bonds, so a formally empty shell has one too.", "Energies are from the valence-band top, and states are counted down to −17 eV. A shell may have gaps between its marks, so its centre is a mean and needn't be a level. Weight in a distant band can pull a mark far out, and the centre too.", "The shares of the highest filled and the lowest empty state are means over any states that are degenerate with them. Those within 0.3 eV can differ, since a flatter band nearby can outweigh that state."], "caution": "Some of these results are doubtful; see the notes after them.", "values": {"filled_shells": {"K 3p": {"electrons_per_atom": 6.0, "centre_eV": -14.76, "lower_mark_eV": -15.2, "upper_mark_eV": -14.4}, "Al 3p": {"electrons_per_atom": 1.9, "centre_eV": null, "lower_mark_eV": null, "upper_mark_eV": -1.3}, "P 3p": {"electrons_per_atom": 4.4, "centre_eV": -1.59, "lower_mark_eV": -3.8, "upper_mark_eV": -0.4}}, "shares_within_0.3_eV_of_the_valence_band_top_percent": {"P 3p": 92, "Al 3p": 1, "the rest": 7}, "shares_within_0.3_eV_of_the_conduction_band_bottom_percent": {"P 3p": 14, "Al 3p": 5, "the rest": 81}, "shares_of_the_highest_filled_state_percent": {"P 3p": 93, "the rest": 7}, "shares_of_the_lowest_empty_state_percent": {"P 3p": 6, "Al 3p": 1, "the rest": 93}}, "structure": {"cell": {"a": 8.789, "b": 11.744, "c": 15.141, "alpha": 72.58, "beta": 73.25, "gamma": 71.86}, "sites": [["K", "2i", 0.0134, 0.3792, 0.0851], ["K", "2i", 0.0092, 0.425, 0.6597], ["K", "2i", 0.0367, 0.0813, 0.2432], ["K", "2i", 0.1552, 0.0842, 0.807], ["K", "2i", 0.1785, 0.9197, 0.4719], ["K", "2i", 0.2809, 0.2485, 0.8818], ["K", "2i", 0.31, 0.7624, 0.1821], ["K", "2i", 0.3222, 0.398, 0.194], ["K", "2i", 0.326, 0.6217, 0.482], ["K", "2i", 0.3371, 0.573, 0.7448], ["K", "2i", 0.4642, 0.9004, 0.6504], ["K", "2i", 0.4796, 0.1075, 0.0874], ["Al", "2i", 0.0927, 0.8574, 0.9912], ["Al", "2i", 0.1399, 0.2669, 0.4462], ["Al", "2i", 0.3434, 0.6114, 0.9904], ["Al", "2i", 0.3491, 0.2213, 0.5748], ["P", "2i", 0.0126, 0.7072, 0.6568], ["P", "2i", 0.0911, 0.6615, 0.1056], ["P", "2i", 0.1363, 0.1286, 0.5918], ["P", "2i", 0.1722, 0.0128, 0.0377], ["P", "2i", 0.2805, 0.7803, 0.8576], ["P", "2i", 0.3422, 0.3688, 0.4307], ["P", "2i", 0.406, 0.4092, 0.9604], ["P", "2i", 0.4954, 0.828, 0.318]], "relaxed_in": "r²SCAN+rVV10", "starting_structure": "a measured one from the Crystallography Open Database"}, "ground_state": {"method": "r²SCAN+rVV10", "program": "our DFT code", "energy_above_hull_meV_per_atom": 0, "magnetic_order": "none"}, "notes_on_the_results": {"notes": ["Part of Al 3p lies far down, among the s bands, which pull its lower mark down to −9.9 eV, and can pull its centre too, which comes out at −4.57 eV, so neither is given as a value.", "The highest energy at which K 3p holds most of the states is −14.16 eV, and the next band begins 3.05 eV above that.", "The rest of the states lies in shells that aren't named, such as most elements' outer s, or in no orbital, as between the atoms. At the conduction-band bottom it is so large that the named shells are a poor description. Most metals' empty p shells aren't projected on, so their neighbours' counts and shares take in part of that weight.", "The remaining notes are on the crystal's structure and ground state.", "An estimate puts this formula's other structure higher. It rests on a stored DFT result in our DFT code's r²SCAN, shifted by a fit to the scale of our DFT code's r²SCAN+rVV10. Only the shift depends on a structure that a learned potential relaxed.", "At its size, the gap in r²SCAN+rVV10 is typically 20 to 40% too narrow, by our tests, and can be under half the real one."]}, "run_times": {"this_property": ["Our DFT code, r²SCAN+rVV10 single point with density of states (48 atoms, 3×3×3 k-mesh, 140-point k-mesh for the density of states): 7.2 min on 16 vCPUs (AMD EPYC)."]}}